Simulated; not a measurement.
{"formula": "RbYbO2", "space_group": "R-3m", "property": "electronic permittivity and Born charges", "method": {"name": "HSE06 perturbation theory, with the ions held, on the structure from r²SCAN, in its magnetic order", "program": "dft", "known_error": "In our tests of HSE06 on 15 magnetic insulators, beside four in which it gave no value or didn't finish, the electronic permittivity was typically 6% from the measured one, and no crystal's mean error was much over 10%, except in two compounds of Eu, whose values were 20 and 51% too high."}, "notes": ["The indices and the reflectance, at normal incidence, hold well below the gap and above the vibrations, and the polarisability is by Clausius and Mossotti's relation. A single permittivity is a mean over directions, and the single index and the reflectance follow from the mean electronic permittivity. The principal indices are listed lowest first, and the birefringence is their spread.", "Tensors have x along a and y in the plane of a and b, and a Born tensor is that of the atom at its site's listed position, with a row for each direction of the field.", "The structure's stability wasn't tested in HSE06.", "The values leave out spin–orbit coupling.", "The remaining notes are on the crystal's structure and ground state.", "r²SCAN binds trivalent Yb too weakly, by about 0.6 eV for each Yb atom beyond its usual error, and divalent YbCl₂ by 0.4, in our tests against measurement. It also puts Yb's filled 4f levels too high, which narrows the gap of a compound of divalent Yb or closes it.", "Beside the open 4f shell of trivalent Ce, Eu or Yb, the gap in r²SCAN usually opens at the 4f levels, and was 4 to 8 times too narrow in our tests on five oxides.", "With spin–orbit coupling a gap in r²SCAN is usually too narrow, so it needn't be nearer the real one than the gap without.", "r²SCAN can choose the wrong magnetic order, or give one to a crystal that really has none."], "caution": "Some of these results are doubtful; see the notes after them.", "values": {"electronic_permittivity": 3.38, "refractive_index": 1.84, "principal_refractive_indices": [1.776, 1.869, 1.869], "birefringence": 0.093, "reflectance_below_the_gap": 0.087, "electronic_polarisability_Å3_per_formula_unit": 6.94, "electronic_permittivity_tensor": [[3.49, 0, 0], [0, 3.49, 0], [0, 0, 3.15]], "born_charges_e": [{"site": "Rb", "mean": 1.29, "tensor": [[1.08, 0, 0], [0, 1.08, 0], [0, 0, 1.71]]}, {"site": "Yb", "mean": 3.49, "tensor": [[4.03, 0, 0], [0, 4.03, 0], [0, 0, 2.41]]}, {"site": "O", "mean": -2.39, "tensor": [[-2.55, 0, 0], [0, -2.55, 0], [0, 0, -2.06]]}]}, "structure": {"cell": {"a": 3.426, "c": 19.375}, "sites": [["Rb", "3a", 0, 0, 0], ["Yb", "3b", 0, 0, 0.5], ["O", "6c", 0, 0, 0.2244]], "relaxed_in": "r²SCAN", "starting_structure": "a measured one from the Crystallography Open Database"}, "ground_state": {"method": "r²SCAN", "program": "dft", "energy_above_hull_meV_per_atom": 0, "magnetic_order": "ferromagnetic", "kind_of_order_is_decided_in_this_method": false}, "notes_on_the_results": {"notes": ["Where the gap without exact exchange is narrow or closed, as it is here, HSE06's electronic permittivity can be far off.", "The remaining notes are on the crystal's structure and ground state.", "The magnetic order is undecided, since the lowest states are too close to rank with confidence."]}, "run_times": {"this_property": ["HSE06 single point (4 atoms, 196 k-points, spin-polarised): 69 s on 16 vCPUs (Intel Xeon).", "HSE06 DFPT permittivity and Born charges with their ground state (4 atoms, 196 k-points, 256-point k-mesh for the field's response in a reduced basis, 672-point k-mesh for the sum of the electric susceptibility, 4×4×4 k-mesh for the exact exchange in that response, spin-polarised): 7.5 min on 32 vCPUs (AMD EPYC).", "Together these used 4.3 vCPU-hours."]}}